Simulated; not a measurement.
{"formula": "Ba2Nd2Cu2Ti2O11", "space_group": "P4/mmm", "property": "magnetic ordering temperature, exchange couplings and magnons", "method": {"name": "r²SCAN linear response, with a classical Monte Carlo", "program": "Our DFT code and UppASD 6.0.2"}, "notes": ["The spins are turned slightly, with all the electrons free to relax, and the energy is mapped on E = −Σ J e·e over pairs of unit vectors, so a positive J favours parallel spins.", "The magnons are from linear spin-wave theory without anisotropy.", "The response leaves out the U with which the crystal was relaxed.", "The Curie–Weiss temperature is much rougher than an ordering temperature, and can have the wrong sign where couplings compete.", "A coupling's neighbours are the number of such pairs that an atom of its first site has, on average.", "With the same couplings, quantum spins S would have mean-field and Curie–Weiss temperatures (S + 1)/S times as large as these classical ones.", "The remaining notes are on the crystal's structure and ground state.", "Nd is calculated as trivalent, with its 4f electrons held in the core, so their moment and levels are left out. Its PAW file is pslibrary's, regenerated with an added f projector that was set by agreement with VASP.", "In our tests on ten oxides and oxychlorides of divalent Cu, the gap in r²SCAN with a U missed measured ones by 0.4 eV on average, and was from 1.0 too narrow to 0.4 too wide.", "r²SCAN+U can choose the wrong magnetic order, or give one to a crystal that really has none."], "caution": "Some of these results are doubtful; see the notes after them.", "structure": {"cell": {"a": 3.914, "c": 15.818}, "sites": [["Ba", "2g", 0, 0, 0.2671], ["Nd", "1a", 0, 0, 0], ["Nd", "1b", 0, 0, 0.5], ["Cu", "2h", 0.5, 0.5, 0.3914], ["Ti", "2h", 0.5, 0.5, 0.1263], ["O", "1c", 0.5, 0.5, 0], ["O", "2h", 0.5, 0.5, 0.2431], ["O", "4i", 0, 0.5, 0.1132], ["O", "4i", 0, 0.5, 0.4035]], "relaxed_in": "r²SCAN+U (U = 3 eV on Cu and 1.4 eV on Ti)", "starting_structure": "a measured one from the Crystallography Open Database"}, "values": {"neel_temperature_without_4f_moments_K": 219, "mean_field_temperature_without_4f_moments_K": 383, "curie_weiss_temperature_without_4f_moments_K": -324, "model_keeps_the_order": true, "magnon_bandwidth_meV": 415, "fastest_magnon_speed_km_per_s": 130, "slowest_magnon_speed_km_per_s": 1.4, "mean_spins_with_what_they_induce_μB": {"Cu": 0.65}, "chief_couplings": [{"pair": "Cu–Cu", "distance_Å": 3.44, "neighbours": 1, "spins": "opposed", "J_meV": -2.1}, {"pair": "Cu–Cu", "distance_Å": 3.91, "neighbours": 4, "spins": "opposed", "J_meV": -19.9}, {"pair": "Cu–Cu", "distance_Å": 5.21, "neighbours": 4, "spins": "parallel", "J_meV": 0.46}, {"pair": "Cu–Cu", "distance_Å": 5.54, "neighbours": 4, "spins": "parallel", "J_meV": 5.3}, {"pair": "Cu–Cu", "distance_Å": 7.83, "neighbours": 4, "spins": "parallel", "J_meV": -4.6}, {"pair": "Cu–Cu", "distance_Å": 8.75, "neighbours": 8, "spins": "opposed", "J_meV": -1.2}, {"pair": "Cu–Cu", "distance_Å": 11.07, "neighbours": 4, "spins": "parallel", "J_meV": 1.6}]}, "ground_state": {"method": "r²SCAN+U", "program": "our DFT code", "energy_above_hull_meV_per_atom": 0, "magnetic_order_without_4f_moments": "antiferromagnetic"}, "notes_on_the_results": {"notes": ["In this calculation it is an insulator. The 4f spins of Nd are left out, since those electrons are held in the core. So these results are for the other spins alone. In the real crystal the 4f spins couple to those, which can change the order, its temperature and its magnons, most where the other spins' own couplings are weak.", "All of one atom's couplings add up to: Cu +98.9 meV. In such a sum each counts as positive where it favours this order. The model fades them out between 7 and 14 Å, and each sum is of the faded ones, though the chief couplings are given whole. In the model, parallel spins lie 91 meV per spin above this order, with the structure held.", "In the model this order is stable against every small turn, so no spiral, canting or other order lies lower.", "In one direction its order has next to no stiffness, since its layers or chains are hardly coupled or since couplings cancel, and a lone layer or chain of such spins never quite orders. So the Monte Carlo's figure is only an estimate: the temperature at which the order spreads across the finite sample that was simulated, or across one of its layers. Whether and where the real crystal orders would depend on its anisotropy and on quantum fluctuations, which are left out.", "The response is on a k-mesh of 72 points, with a smearing of 0.05 eV.", "On Cu, r²SCAN's magnons are probably too high, as Sr₂CuO₂Cl₂'s are by nearly half."]}, "run_times": {"this_property": ["Our DFT code, r²SCAN single point (38 atoms, 32 k-points, spin-polarised, light settings): 23 s on 16 vCPUs (AMD EPYC).", "Our DFT code, r²SCAN single point with exchange couplings (38 atoms, 72 k-points, spin-polarised): 6.2 min on 16 vCPUs (Intel Xeon).", "UppASD, classical Heisenberg Monte Carlo temperature scan with the model's ground state and spin waves (4 spins and 164 couplings per cell, supercells of some thousands of spins): 3.2 min on 2 vCPUs (AMD EPYC).", "Together these used 1.9 vCPU-hours."]}}